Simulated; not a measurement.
{"formula": "La3Pt5", "space_group": "C2/m", "property": "plasma frequency and Fermi velocity", "method": {"name": "r²SCAN", "program": "The DFT code and BoltzTraP2 26.3.1", "known_error": "In our tests on 28 metals, its plasma frequencies missed the measured ones by 13% in the median and were mostly too high, most of all in the magnets Fe and FeSn, at 1.7 and 2.6 times the measured."}, "notes": ["BoltzTraP2 interpolated the bands from 1327 irreducible k-points. The sums over the Fermi surface are at 300 K, without spin–orbit coupling. The plasma frequency is Drude's, unscreened. All electrons are taken to have one mean free path λ, which isn't calculated. Correlations that make electrons heavier are left out."], "structure": {"cell": {"a": 7.086, "b": 15.491, "c": 7.013, "beta": 109.12}, "sites": [["La", "4g", 0, 0.1601, 0], ["La", "4h", 0, 0.2721, 0.5], ["La", "4i", 0.4229, 0, 0.2252], ["Pt", "4i", 0.1309, 0, 0.805], ["Pt", "8j", 0.1462, 0.3421, 0.1733], ["Pt", "8j", 0.1818, 0.0926, 0.4521]], "relaxed_in": "r²SCAN", "starting_structure": "a calculated one from the Alexandria database"}, "values": {"plasma_frequency_eV": 2.19, "rms_fermi_velocity_1e5_m_per_s": 3.27, "resistivity_times_mean_free_path_1e-16_ohm_m2": 35.8, "lowest_plasma_frequency_eV": 1.95, "highest_plasma_frequency_eV": 2.57, "resistivity_times_mean_free_path_along_best_axis_1e-16_ohm_m2": 27.5, "resistivity_times_mean_free_path_along_worst_axis_1e-16_ohm_m2": 42.3}, "ground_state": {"method": "r²SCAN", "program": "dft", "energy_above_hull_meV_per_atom": 94, "magnetic_order": "none"}, "notes_on_the_results": {"notes": ["The plasma frequency is 2.57 eV at 14° from the normal to the bc plane, 1.99 at 14° from c and 1.95 along b, with a root mean square of 2.19. On their own k-mesh, these sums have 0.39 states per eV and atom at the Fermi level.", "The resistivity times λ is 27.5 × 10⁻¹⁶ Ω m² at 12° from the normal to the bc plane, 42.1 at 12° from c and 42.3 along b, with a harmonic mean of 35.8."]}, "run_times": {"this_property": ["r²SCAN single point with band energies, 8 runs (16 atoms, 135 k-points): from 22 s (bands at 183 k-points) to 1.7 min (bands at 663 k-points) on 16 vCPUs, summing to 8.8 min.", "BoltzTraP2, band interpolation and Boltzmann transport, 4 runs (16 atoms, 6 bands): from 2 s (183 irreducible k-points) to 11 s (1,327 irreducible k-points) on 4 vCPUs (AMD EPYC), summing to 20 s.", "Together these used 2.4 vCPU-hours."]}}